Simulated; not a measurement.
{"formula": "Sr5Bi3O", "space_group": "I4/mcm", "property": "refractive index and optical absorption", "method": {"name": "r²SCAN+rVV10 by independent particles, moved to HSE06's gap, without excitons, local fields, phonons or spin–orbit coupling", "program": "dft"}, "notes": ["The remaining notes are on the crystal's structure and ground state.", "Without spin–orbit coupling, the gap in r²SCAN+rVV10 of a compound of Pb, Bi or Po can be far wider than the real one, as it is in PbTe and Bi₂Te₃.", "r²SCAN+rVV10 can choose the wrong magnetic order, or give one to a crystal that really has none."], "caution": "Some of these results are doubtful; see the notes after them.", "values": {"refractive_index_at_589_nm": null, "onset_of_direct_absorption_at_1_per_μm_eV": null}, "structure": {"cell": {"a": 8.822, "c": 15.297}, "sites": [["Sr", "4c", 0, 0, 0], ["Sr", "16l", 0.1475, 0.6475, 0.1532], ["Bi", "4a", 0, 0, 0.25], ["Bi", "8h", 0.3558, 0.8558, 0], ["O", "4b", 0, 0.5, 0.25]], "relaxed_in": "r²SCAN+rVV10", "starting_structure": "a calculated one from the Alexandria database"}, "ground_state": {"method": "r²SCAN+rVV10", "program": "dft", "energy_above_hull_meV_per_atom": 16, "magnetic_order": "antiferromagnetic"}, "notes_on_the_results": {"notes": ["The unshifted direct gap is under 0.15 eV. The dipoles grow as one over that gap, and a shift doesn't shrink them, so the absorption near the edge can be far too high. So none of the figures in these notes is given as a value.", "Optical spectrum by independent particles, in the DFT code with r²SCAN+rVV10, without excitons, local fields, phonons or spin–orbit coupling. Every transition is moved up by 0.03 eV, which makes the least direct gap 0.13 eV, as in HSE06. That is also its band gap.", "The transition across r²SCAN+rVV10's least direct gap is weak: its Kane energy 2|p|²/m is 0.17 eV, as a mean over polarisations (0.25 across c and 0.00 along c). The first one at that point whose mean Kane energy is 1 eV or more lies 1.41 eV higher.", "Averaged over polarisations, absorption reaches 1 per μm (10⁴ cm⁻¹) at 0.56 eV, which is 0.43 eV above the band gap of 0.13 eV, and 10 per μm at 0.64 eV. At 589 nm (2.10 eV) it is 19 per μm. Direct absorption that is under 1 per μm, but can still matter in a thick piece, begins at the least direct gap of 0.13 eV.", "Some polarisation reaches 1 per μm at 0.17 eV, and at 0.64 eV all of them do, a spread of 0.47 eV. By axis, it is first reached at 0.33 eV across c and 0.64 eV along c. In between, the strongest absorption falls back to 0.89 per μm, at 0.52 eV.", "Up to 7 eV, the mean ε₂ has peaks of 9.5 at 0.7 eV, 7.2 at 1.8 eV and 17 at 3.1 eV.", "With the ions held, the mean permittivity is 13.92 in the static limit, for a long-wave index of 3.73 and a birefringence of 1.122. At 589 nm the mean refractive index is 3.03 (2.85 across c and 3.44 along c), with a birefringence of 0.638. That photon's energy lies above the direct gap, so the index there is the real part of a complex one, and can change fast with the wavelength. The mean index rises by 0.4302 from 656 to 486 nm, for an Abbe number of 4.7, which doesn't count, since the crystal absorbs at or near those wavelengths.", "Sunlight (AM1.5G) offers 69.0 mA/cm² above the band gap of 0.13 eV, of which a film 500 nm thick on a mirror, with no reflection at its front, absorbs 64.3. With only the radiative loss of a perfect absorber with that gap, the film's efficiency would be 0.3%.", "In a magnet one shift for all transitions is crude, and those within an ion's own shell, which colour many such crystals, are missing. With Bi, spin–orbit coupling could lower the edge by anything from almost nothing to about 1.2 eV, depending on which states form it. If p, d or f levels of Bi form a band edge, spin–orbit coupling mixes them, which can brighten a weak or forbidden transition, though not one that parity forbids, and can shrink the spread between polarisations.", "The order of its spins splits polarisations that the given structure makes alike, so the spread of the onsets is unsure, and the birefringence may owe something to that order.", "The remaining notes are on the crystal's structure and ground state.", "The moments vanish in a run with spin–orbit coupling, so the magnetic order that is given may exist only without it."], "on_the_method": {"known_error": "Our tests don't cover a spectrum that fails its checks."}}, "run_times": {"this_property": ["HSE06 single point with band energies, 3 runs (36 atoms, 4 k-points, spin-polarised): from 1.9 min (bands at 4 k-points) to 2.8 min (bands at 6 k-points) on 32 vCPUs (AMD EPYC), summing to 6.8 min.", "r²SCAN+rVV10 single point with independent-particle optics, with its SCF unconverged, 4 runs (36 atoms, 72 k-points, spin-polarised): from 14 min (1 k-point for the optics, 147 empty bands) to 46 min (304 empty bands) on 16 vCPUs (AMD EPYC), summing to 1.9 h.", "r²SCAN+rVV10 single point with independent-particle optics, 2 runs (36 atoms, 72 k-points, spin-polarised): 30 min (1 k-point for the optics, 147 empty bands) and 2.0 h (304 empty bands) on 32 vCPUs.", "Together these used 113 vCPU-hours."]}}